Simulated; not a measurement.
{"formula": "CaPb2I6", "space_group": "R-3m", "property": "spin–orbit splittings at the band edges", "method": {"name": "r²SCAN with spin–orbit coupling", "program": "dft", "known_error": "In our tests on 11 semiconductors with no atom heavier than tellurium, r²SCAN's split-off energies were typically 5% under the measured ones (in Carrier and Wei, arXiv:cond-mat/0403409), while its gaps are usually too narrow, and its spin splittings have had only one test against measurement (Sakano et al., arXiv:1205.3005)."}, "notes": ["The bands, and so the gap, were made self-consistent with spin–orbit coupling, with no atom moved.", "The crystal has an inversion, which with time reversal keeps every level twofold, so no band's spins are split.", "The ground state's gap with the coupling is from another run, whose band edges were sought in another way.", "The remaining notes are on the crystal's structure and ground state.", "Without spin–orbit coupling, the gap in r²SCAN+rVV10 of a halide of Tl or Pb is typically about 10% too narrow.", "With spin–orbit coupling a gap in r²SCAN+rVV10 is usually too narrow, so it needn't be nearer the real one than the gap without."], "structure": {"cell": {"a": 4.529, "c": 63.448}, "sites": [["Ca", "3a", 0, 0, 0], ["Pb", "6c", 0, 0, 0.444], ["I", "6c", 0, 0, 0.0808], ["I", "6c", 0, 0, 0.1927], ["I", "6c", 0, 0, 0.3059]], "relaxed_in": "r²SCAN+rVV10", "starting_structure": "a calculated one, made by putting other elements into a structure from the Materials Project or the Crystallography Open Database and relaxing it with the learned potential PET-OMat"}, "values": {"r²SCAN_gap_without_the_coupling_eV": 2.78, "r²SCAN_gap_with_the_coupling_eV": 1.87, "valence_top_at": "Γ", "conduction_bottom_at": "Γ", "valence_spin_splitting_meV": 0, "valence_spin_splitting_coefficient_α_eV_Å": 0, "conduction_spin_splitting_meV": 0, "conduction_spin_splitting_coefficient_α_eV_Å": 0}, "ground_state": {"method": "r²SCAN+rVV10", "program": "dft", "energy_above_hull_meV_per_atom": 2, "magnetic_order": "none"}, "notes_on_the_results": {"notes": ["Without the coupling, neither edge is a threefold level that lies clear of the other bands, so no split-off energy is given."]}, "run_times": {"this_property": ["r²SCAN single point, 2 runs (9 atoms): 9 s (25 k-points) and 16 s (128 k-points) on 4 vCPUs (Intel Xeon).", "r²SCAN single point with band energies, 3 runs (9 atoms, 25 k-points): from 10 s (bands at 6 k-points) to 19 s (bands at 39 k-points) on 4 vCPUs (Intel Xeon), summing to 40 s.", "r²SCAN+SOC single point with band energies (9 atoms, 25 k-points, with a search for the band edges over many further k-points): 15 s on 16 vCPUs (Intel Xeon).", "Together these used 8.3 vCPU-minutes."]}}